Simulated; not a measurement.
{"material": "amorphous SiO₂/largely crystalline HfO₂ with an oxide layer of 50% Ca and 50% Mg, at 10.9×10¹⁴ cations/cm²", "family": "thinner and thicker dipole layers between amorphous silica and largely crystalline hafnia", "design": {"dopant": "Ca", "codopant": "Mg", "share": 50, "cations": 12}, "added_cations_1e14_per_cm2": {"Ca": 5.44, "Mg": 5.44}, "method": "Learned potentials made this structure. NEP89 quenched the two films, and PET-MAD relaxed them, and then, with every mass set to 25 u, melted the middle of the stack at 5000 K, held it at 3200 K for 4.5 ps, cooled it to 1400 K in 9 ps and then to 100 K, and relaxed it. r²SCAN at 500 eV (PAW, Γ point, dipole correction) then relaxed it for up to 12 steps, towards 0.12 eV/Å. Atoms tagged 0 stayed where the potentials put them, and those tagged 2 moved as one body. The undoped stacks' and crystalline oxides' values were calculated beforehand in the DFT code, with the same PAW files. A threshold shift is the vacuum step of a blank, which is the same stack with a layer of HfO₂, less this stack's. The blank's layer has as many cations as this one. What HSE06 adds to the blank is taken from a blank with eight. No cell was tested for whether bonds still join the silica to the hafnia.", "check_against_measurements": "At this dose the method failed its check. With La, Al and Y, mean shifts from the blank were 0.37 V off, where predicting no shift gives 0.29, though the three came out in the measured order. From the stack with no layer, which wasn't the check's zero, they were 0.20 V off. The measured values were interpolated or scaled from other doses, and the other elements and quantities are unchecked at this one. No measured shift was compared for Ca. Measured with Mg alone, in other stacks: −0.2 V (Ritzenthaler et al., ICICDT 2015) and −0.5 V (Sato et al., VLSI Symposium 2008), both at unknown doses.", "limits": "There is no silicon channel, gate metal or fixed charge, and the layer was put at the interface by hand. The potentials have no explicit long-range electrostatics. PET-MAD's energies favour large dipoles more than r²SCAN's do, so it probably exaggerates differences between layers. The slab's free faces can set its gap. The melt's height is fixed by an assumed volume for each oxide, which the added thickness mostly repeats.", "note": "This is one small glass. Its step scatters from glass to glass by 0.6 to 1.2 V, depending on the layer, so only the mean of many is a prediction. A state's shares are as the DFT code divides it among the atoms, and another division would give other shares.", "zero_of_the_shifts": "The blank only adds HfO₂ to HfO₂, which should shift nothing, yet its vacuum step lies 0.41 ± 0.05 V from that of the stack with no layer, for an unknown cause. So the zero of these shifts is unsure by about that much, and those from the blank were mostly more negative than the measured ones.", "threshold_shift_of_all_cells_V": {"mean": -1.0, "standard_error": 0.08, "cells": 127, "mean_from_the_stack_with_no_layer": -0.579}, "r2SCAN": {"vacuum_step_hafnia_less_silica_eV": -0.39, "slab_gap_eV": 3.251, "highest_filled_state_shares": {"O": 0.91, "Si": 0.0, "Hf": 0.01, "Mg": 0.02, "Ca": 0.06}, "lowest_empty_state_shares": {"O": 0.62, "Si": 0.31, "Hf": 0.0, "Mg": 0.06, "Ca": 0.01}, "threshold_shift_V": -1.403, "largest_force_left_eV_per_angstrom": 0.105, "dopants": {"Ca": {"effective_coordination_number": 4.8, "oxygen_bond_angstrom": 2.364, "share_of_its_oxygens_on_Si": 0.6, "share_of_its_oxygens_on_Hf": 0.4}, "Mg": {"effective_coordination_number": 4.1, "oxygen_bond_angstrom": 2.025, "share_of_its_oxygens_on_Si": 0.68, "share_of_its_oxygens_on_Hf": 0.23}}, "Si_O_Si_bridges": 39, "oxygens_on_one_Si": 18, "O_O_bonds": 0}, "structure_from_the_learned_potentials": {"cell_angstrom": [10.5, 10.5, 29.0], "elements": "O O O O O O Si Si Si O O O Si O Si Si Si Si O O O O O Si O O O Si O O Si O O O Si O O O Si O O Si O O O O O Si Si O Si O O O O O Si O O Si O Si O Si Si Si O O Si O O O O Hf Hf O Hf Hf O O Hf O O O Hf O O O O O O O Hf O Hf O O O O O Hf Hf O O O Hf Hf Hf O Hf O Hf O O O Hf O Hf O O O O O Hf O O O O O Hf O O Hf O Hf O O O Hf O O Hf Hf O Mg O Mg Mg O O O Mg O Mg O Ca Mg Ca O Ca O Ca O O O Ca Ca O", "tags": "110011000000110100011000011101011011011011000001000010111000010101010111122221121222212121222121212221222112111121121212212111122212111111112212111111111111111111111111", "positions_angstrom": [[2.177, 5.916, 13.045], [3.429, 5.382, 10.663], [2.245, 6.961, 5.868], [9.739, 0.756, 5.081], [2.074, 10.458, 16.411], [7.44, 10.216, 9.81], [4.377, 3.445, 6.649], [8.325, 4.834, 6.43], [2.793, 5.748, 6.796], [3.972, 4.904, 6.017], [1.731, 2.239, 8.72], [9.006, 8.667, 5.409], [6.967, 8.831, 16.848], [6.232, 8.62, 12.801], [6.05, 4.673, 8.658], [8.567, 0.585, 10.652], [5.438, 9.182, 6.486], [8.047, 7.608, 6.206], [8.058, 1.578, 6.852], [1.387, 1.467, 11.285], [3.753, 7.928, 10.285], [2.16, 9.079, 7.619], [0.265, 2.458, 6.658], [9.608, 6.411, 8.441], [4.755, 3.789, 8.21], [6.923, 3.884, 9.742], [4.743, 6.35, 12.81], [1.694, 9.799, 14.938], [3.973, 8.956, 5.81], [6.165, 3.528, 12.291], [6.451, 1.424, 6.73], [9.759, 1.196, 9.661], [5.504, 3.424, 14.839], [10.213, 9.863, 7.288], [8.703, 5.955, 11.48], [7.199, 6.565, 11.5], [1.187, 9.284, 5.211], [5.549, 6.079, 9.262], [5.058, 3.0, 13.361], [9.506, 5.06, 7.542], [9.372, 6.176, 9.992], [3.496, 5.404, 12.291], [5.422, 9.258, 8.129], [1.712, 4.614, 7.268], [3.032, 2.526, 6.536], [6.487, 8.022, 6.079], [5.645, 2.652, 6.018], [4.007, 6.51, 9.619], [9.346, 2.083, 5.992], [3.34, 6.514, 8.109], [2.411, 8.58, 6.083], [6.914, 4.845, 7.276], [6.608, 7.484, 17.741], [8.411, 7.38, 7.815], [1.154, 9.981, 9.492], [9.212, 10.4, 11.955], [0.9, 1.196, 9.802], [0.404, 7.352, 8.212], [8.251, 6.157, 5.493], [1.647, 2.975, 7.29], [6.047, 0.08, 5.926], [6.271, 7.007, 12.82], [5.942, 1.275, 8.263], [7.348, 3.411, 11.223], [10.173, 9.781, 5.667], [5.939, 10.461, 9.215], [8.738, 3.546, 5.508], [4.708, 0.039, 10.223], [0.667, 8.96, 8.232], [3.701, 3.854, 12.821], [1.09, 0.521, 14.064], [4.498, 1.478, 13.263], [5.131, 5.596, 16.496], [2.041, 4.467, 22.386], [9.038, 4.461, 22.392], [0.289, 0.326, 22.095], [0.294, 7.051, 23.488], [7.288, 8.206, 19.782], [5.662, 6.985, 20.03], [7.292, 5.576, 22.108], [9.088, 0.61, 17.956], [7.292, 0.327, 22.102], [5.543, 5.907, 23.919], [0.273, 3.048, 21.904], [3.79, 1.798, 23.487], [9.192, 6.085, 16.623], [2.039, 0.658, 23.905], [3.894, 1.409, 18.077], [5.538, 3.095, 23.872], [10.371, 9.283, 18.02], [2.049, 8.351, 23.851], [3.808, 8.3, 21.899], [0.285, 1.799, 23.487], [0.303, 4.014, 18.147], [3.799, 7.053, 23.487], [7.509, 9.648, 18.258], [9.045, 8.348, 23.865], [8.849, 6.979, 19.643], [2.045, 5.911, 23.911], [2.033, 3.098, 23.854], [5.544, 9.713, 22.383], [0.059, 8.279, 19.741], [9.041, 0.653, 23.912], [3.794, 0.327, 22.093], [5.549, 8.349, 23.862], [7.289, 2.968, 19.702], [5.606, 0.353, 18.553], [5.544, 4.462, 22.395], [3.482, 6.591, 18.776], [3.836, 2.818, 19.78], [2.175, 1.586, 20.022], [5.407, 5.603, 18.435], [5.536, 0.652, 23.91], [9.092, 4.205, 20.248], [3.843, 4.067, 18.166], [7.288, 1.799, 23.494], [1.964, 9.199, 20.074], [9.04, 9.712, 22.385], [7.131, 6.567, 14.083], [9.047, 5.905, 23.916], [3.798, 3.048, 21.906], [2.053, 4.183, 20.19], [3.796, 5.575, 22.102], [2.208, 0.189, 18.426], [9.046, 1.781, 19.708], [5.511, 4.242, 20.189], [5.553, 1.725, 20.074], [9.032, 3.096, 23.87], [7.286, 3.046, 21.909], [2.042, 9.717, 22.379], [8.991, 9.44, 20.339], [0.29, 5.574, 22.102], [3.967, 8.172, 19.833], [3.907, 9.445, 18.363], [0.367, 2.737, 19.781], [0.637, 6.624, 18.708], [9.232, 1.249, 16.215], [5.631, 9.542, 20.222], [2.052, 5.243, 18.211], [3.155, 9.35, 14.319], [0.288, 8.298, 21.902], [7.296, 7.053, 23.494], [9.274, 5.403, 18.437], [7.298, 8.297, 21.904], [0.42, 5.029, 13.152], [2.266, 5.387, 16.289], [2.348, 2.366, 13.432], [10.47, 1.337, 12.719], [8.611, 4.324, 11.676], [7.318, 4.582, 18.273], [7.768, 1.878, 11.202], [3.355, 9.46, 9.279], [0.806, 8.441, 15.135], [9.949, 7.937, 16.47], [8.21, 8.724, 15.847], [7.128, 5.092, 15.662], [3.893, 4.074, 16.022], [4.446, 9.824, 12.399], [0.545, 1.388, 18.191], [8.545, 8.564, 13.557], [7.104, 1.682, 18.098], [4.184, 0.822, 15.556], [5.789, 9.892, 16.512], [2.835, 2.579, 15.345], [9.692, 6.493, 12.612], [0.654, 2.314, 15.851], [2.867, 7.074, 14.933], [0.483, 3.134, 13.516]]}, "structure_after_r2SCAN": {"cell_angstrom": [10.5, 10.5, 29.0], "elements": "O O O O O O Si Si Si O O O Si O Si Si Si Si O O O O O Si O O O Si O O Si O O O Si O O O Si O O Si O O O O O Si Si O Si O O O O O Si O O Si O Si O Si Si Si O O Si O O O O Hf Hf O Hf Hf O O Hf O O O Hf O O O O O O O Hf O Hf O O O O O Hf Hf O O O Hf Hf Hf O Hf O Hf O O O Hf O Hf O O O O O Hf O O O O O Hf O O Hf O Hf O O O Hf O O Hf Hf O Mg O Mg Mg O O O Mg O Mg O Ca Mg Ca O Ca O Ca O O O Ca Ca O", "tags": "110011000000110100011000011101011011011011000001000010111000010101010111122221121222212121222121212221222112111121121212212111122212111111112212111111111111111111111111", "positions_angstrom": [[2.328, 5.862, 13.068], [3.391, 5.356, 10.594], [2.245, 6.961, 5.868], [9.739, 0.756, 5.081], [2.056, 10.31, 16.15], [7.476, 10.144, 9.699], [4.377, 3.445, 6.649], [8.325, 4.834, 6.43], [2.793, 5.748, 6.796], [3.972, 4.904, 6.017], [1.731, 2.239, 8.72], [9.006, 8.667, 5.409], [6.963, 8.749, 16.525], [6.349, 8.508, 12.583], [6.05, 4.673, 8.658], [8.572, 0.531, 10.556], [5.438, 9.182, 6.486], [8.047, 7.608, 6.206], [8.058, 1.578, 6.852], [1.365, 1.502, 11.26], [3.771, 7.928, 10.279], [2.16, 9.079, 7.619], [0.265, 2.458, 6.658], [9.608, 6.411, 8.441], [4.755, 3.789, 8.21], [6.941, 3.854, 9.692], [4.858, 6.237, 12.643], [1.699, 9.647, 14.675], [3.973, 8.956, 5.81], [6.23, 3.469, 12.24], [6.451, 1.424, 6.73], [9.76, 1.196, 9.595], [5.497, 3.237, 14.715], [10.213, 9.863, 7.288], [8.834, 5.781, 11.455], [7.332, 6.394, 11.413], [1.187, 9.284, 5.211], [5.55, 6.076, 9.267], [5.074, 2.864, 13.215], [9.506, 5.06, 7.542], [9.482, 6.116, 9.984], [3.559, 5.325, 12.213], [5.422, 9.258, 8.129], [1.712, 4.614, 7.268], [3.032, 2.526, 6.536], [6.487, 8.022, 6.079], [5.645, 2.652, 6.018], [4.005, 6.505, 9.61], [9.346, 2.083, 5.992], [3.34, 6.514, 8.109], [2.411, 8.58, 6.083], [6.914, 4.845, 7.276], [6.578, 7.398, 17.398], [8.411, 7.38, 7.815], [1.151, 9.981, 9.49], [9.227, 10.349, 11.848], [0.894, 1.202, 9.784], [0.404, 7.352, 8.212], [8.251, 6.157, 5.493], [1.647, 2.975, 7.29], [6.047, 0.08, 5.926], [6.376, 6.902, 12.674], [5.942, 1.275, 8.263], [7.379, 3.33, 11.147], [10.173, 9.781, 5.667], [5.954, 10.451, 9.198], [8.738, 3.546, 5.508], [4.726, 0.031, 10.2], [0.667, 8.96, 8.232], [3.753, 3.748, 12.653], [1.144, 0.386, 13.803], [4.544, 1.347, 13.043], [5.008, 5.591, 16.126], [2.014, 4.401, 22.034], [9.012, 4.394, 22.04], [0.263, 0.259, 21.742], [0.268, 6.984, 23.135], [7.261, 8.13, 19.445], [5.62, 6.904, 19.67], [7.266, 5.51, 21.755], [9.063, 0.533, 17.588], [7.266, 0.261, 21.749], [5.517, 5.84, 23.566], [0.247, 2.981, 21.551], [3.764, 1.731, 23.135], [9.199, 5.944, 16.272], [2.013, 0.591, 23.552], [3.876, 1.333, 17.759], [5.511, 3.029, 23.52], [10.326, 9.191, 17.693], [2.023, 8.284, 23.498], [3.782, 8.233, 21.547], [0.259, 1.732, 23.134], [0.275, 3.909, 17.808], [3.772, 6.986, 23.134], [7.479, 9.57, 17.934], [9.018, 8.281, 23.512], [8.815, 6.904, 19.281], [2.018, 5.844, 23.558], [2.006, 3.031, 23.501], [5.518, 9.646, 22.03], [0.02, 8.2, 19.396], [9.014, 0.586, 23.56], [3.767, 0.261, 21.74], [5.522, 8.282, 23.51], [7.262, 2.897, 19.345], [5.594, 0.282, 18.227], [5.517, 4.395, 22.043], [3.431, 6.542, 18.391], [3.819, 2.743, 19.441], [2.156, 1.522, 19.699], [5.363, 5.547, 18.088], [5.509, 0.586, 23.558], [9.05, 4.132, 19.89], [3.823, 4.001, 17.83], [7.262, 1.732, 23.142], [1.942, 9.12, 19.725], [9.013, 9.645, 22.033], [7.184, 6.501, 13.975], [9.021, 5.839, 23.564], [3.772, 2.982, 21.554], [2.027, 4.119, 19.838], [3.77, 5.508, 21.75], [2.198, 0.101, 18.126], [9.009, 1.709, 19.351], [5.479, 4.178, 19.833], [5.542, 1.651, 19.74], [9.005, 3.029, 23.518], [7.26, 2.979, 21.557], [2.016, 9.65, 22.027], [8.96, 9.36, 19.99], [0.264, 5.507, 21.749], [3.939, 8.095, 19.486], [3.907, 9.364, 18.021], [0.336, 2.643, 19.448], [0.594, 6.542, 18.355], [9.218, 1.246, 15.879], [5.607, 9.464, 19.879], [2.008, 5.159, 17.893], [3.188, 9.19, 14.128], [0.262, 8.232, 21.549], [7.27, 6.986, 23.142], [9.249, 5.318, 18.098], [7.272, 8.23, 21.552], [0.585, 5.038, 13.384], [2.162, 5.234, 15.964], [2.313, 2.23, 13.147], [10.389, 1.32, 12.695], [8.706, 4.152, 11.568], [7.266, 4.512, 17.899], [7.701, 1.774, 11.088], [3.363, 9.465, 9.273], [0.764, 8.329, 14.836], [9.961, 7.814, 16.191], [8.249, 8.677, 15.582], [7.102, 4.907, 15.402], [3.844, 3.947, 15.741], [4.499, 9.627, 12.281], [0.516, 1.271, 17.89], [8.684, 8.462, 13.352], [7.078, 1.607, 17.751], [4.154, 0.715, 15.296], [5.783, 9.792, 16.164], [2.828, 2.454, 15.062], [9.785, 6.327, 12.608], [0.688, 2.305, 15.665], [3.214, 6.965, 14.929], [0.478, 3.098, 13.463]]}, "run_times": ["melt and quench of 2 cells with the learned potential PET-MAD, 64 runs (168 atoms): 3,122 to 6,261 s each on 4 vCPUs (AMD EPYC, Intel Xeon).", "r²SCAN relaxation, 127 runs (168 atoms): 114 to 1,164 s each on 16 vCPUs (AMD EPYC, Intel Xeon).", "HSE06 single point, 4 runs (168 atoms): 612 to 856 s each on 16 vCPUs (AMD EPYC, Intel Xeon)."]}